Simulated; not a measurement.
{"formula": "Cu5AgAu4", "space_group": "P4/mmm", "property": "Bader charges", "method": {"name": "r²SCAN, with Bader's analysis of the density", "program": "our DFT code", "known_error": "In our tests on over 100 crystals, our DFT code's and VASP's mean charges of an element differed by 0.01 e in the median, and by about 0.3 e at most, in perchlorates, where our DFT code's match a calculation with all the electrons."}, "notes": ["Sites are numbered by element in the order of the structure's list, and are given only where an element's atoms differ by 0.05 e or more.", "A Bader charge is not an oxidation state: in a salt it's usually smaller, and in an alloy it also counts how the atoms share the space.", "Our own script averages the atoms' charges, and gives any maximum of the density on a bond between two like atoms of a non-metal or metalloid to those atoms.", "Electrons between the atoms, as in an electride, count as an atom's unless the density has a maximum there.", "The values leave out spin–orbit coupling."], "values": {"mean_charges_e": {"Cu": 0.31, "Ag": -0.11, "Au": -0.36}, "charges_of_unlike_sites_e": {"Cu1": 0.36, "Cu2": 0.36, "Cu3": 0.24}, "mean_basin_volumes_Å3": {"Cu": 11.3, "Ag": 16.4, "Au": 18.0}}, "structure": {"cell": {"a": 2.853, "c": 17.821}, "sites": [["Cu", "1a", 0, 0, 0], ["Cu", "2g", 0, 0, 0.2002], ["Cu", "2g", 0, 0, 0.3998], ["Ag", "1d", 0.5, 0.5, 0.5], ["Au", "2h", 0.5, 0.5, 0.1001], ["Au", "2h", 0.5, 0.5, 0.3005]], "relaxed_in": "r²SCAN", "starting_structure": "a calculated one from the Alexandria database"}, "ground_state": {"method": "r²SCAN", "program": "our DFT code", "energy_above_hull_meV_per_atom": 35, "magnetic_order": "none"}, "run_times": {"this_property": ["Our DFT code, r²SCAN single point with Bader charges (10 atoms, 576 k-points): 20 s on 4 vCPUs (AMD EPYC)."]}}